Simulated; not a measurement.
{"fragment": "Ta(CH3NCH2)", "formula": "TaC2H5N", "face": "TaSi₂(10-12)", "about": "Part of a network of reactions for the thermal atomic layer deposition of TaSi2 on itself. The slab was cut from the crystal at rev-vdW-DF2's lattice (a = 4.800, c = 6.586 Å), and is 7.6 Å thick, with its lowest 52% of atoms held and Si outermost. In rev-vdW-DF2 it had the lowest surface energy of 24 endings of 6 low-index faces that aren't polar, each in its smallest cell, at chemical potentials midway between those of the film's equilibria with its two neighbouring solids. In rev-vdW-DF2's tests of this slab with Cl, CO and an adatom, a finer k-mesh than the energies' moved an energy of adsorption by up to 0.009 eV (0.6%), a wider cell (where the site was the same) by 0.01 eV (0.7%), and more held layers by 0.06 eV (3.8%), where the percentages are of those energies' mean size.", "method": "Plane-wave PAW DFT. rev-vdW-DF2 made the structures and vibrations, from starts that learned potentials proposed, and r²SCAN+rVV10, optB88-vdW and RPBE are single points on those structures. optB88-vdW is close kin to rev-vdW-DF2, so their agreement shows little, and RPBE has no dispersion, so it binds large fragments too weakly. A star marks what is adsorbed. Each fragment is alone in its cell on a clean face, where a film that grows is crowded and rough. Energies are electronic, with no zero-point energy unless they say so. The slab is Ta27Si60, with its lowest 45 atoms held, in a cell of 1.53 nm² by 25 Å, with a dipole correction. Its k-mesh is 2×2 shifted for structures and 3×3 shifted for energies, which are extrapolated from a Gaussian smearing of 0.2 eV. Each energy had a search for lower electronic states. rev-vdW-DF2's also tested for a magnet, and the other methods have spin only where it found one. Free molecules and solids were relaxed in rev-vdW-DF2 too, in cells and meshes of their own, and each method has one cutoff for them and the slab. Atoms count as bonded within 1.22 times the sum of their covalent radii plus 0.1 Å, and hollows of different stacking aren't told apart. Wavenumbers are with the slab held still, so by the reduced mass the stretch of a bond to one of its atoms is too low, by up to about half where that atom is much the lighter.", "search": "The learned potential PET-MAD relaxed 112 starts, which were made by docking it at random sites. It then tried 64 changes to the lowest. Another learned potential relaxed 144 more starts. DFT relaxed 5 of the proposed structures.", "known_errors": ["Against 9 binding energies of H, O and small molecules on Ru, Rh and Ir, derived from measurements, the mean absolute error was 0.33 eV (29% of the mean size) in rev-vdW-DF2, 0.49 (43%) in r²SCAN+rVV10, 0.33 (29%) in optB88-vdW and 0.29 (25%) in RPBE. In rev-vdW-DF2, all of them were too strong. RPBE's error is mostly that of NH₃ and two alkanes, which it binds too weakly or not at all. In rev-vdW-DF2, 7 differences between them of over 0.2 eV (0.61 on average) were 25% off, and 100% had the right sign. So rev-vdW-DF2 missed our pass mark (0.2 eV and 25%, with differences under 50% off and 85% right in sign). Trends between faces are barely tested. No measured case had a halogen, a precursor or a large ligand, or was on Mo or a compound.", "In all 26 whole reactions that were checked against tabulated enthalpies (of metal halides, carbonyls and RuO₄), all four methods put the way from the gaseous precursor to the film too far uphill, by a mean 1.6 to 1.9 eV a molecule (47% to 57% of the mean size). Their spread doesn't show this error, and how it's shared among the steps is unknown.", "A random 75 early fragments were searched again, about three times as hard and from another seed. In rev-vdW-DF2 that found a state over 0.1 eV lower (3% of a mean formation energy) in 6 of them, by at most 0.8 eV. The larger ones among them had had about 50 to 65 starts on PET-MAD, where later ones have 112."], "formation_energy_eV": {"reaction": "Ta(solid) + 2 CH4(g) + NH3(g) → Ta(CH3NCH2)* + 3 H2(g)", "rev-vdW-DF2": 1.34, "r²SCAN+rVV10": 1.48, "optB88-vdW": 1.31, "RPBE": 2.02, "range": "0.71 eV, 46% of their mean size (0.17 eV without RPBE)", "signs": "agree"}, "in_rev-vdW-DF2": {"bonded": "Ta to 5 Si and 2 Ta; C to 1 Si", "bonds_to_the_slab_Å": {"Ta1–Si(s)": [2.55, 2.56, 2.62, 2.73, 2.81], "Ta1–Ta(s)": [2.97, 3.32], "C2–Si(s)": [1.94]}, "own_bonds_Å": {"C2–H3": 1.11, "C2–H4": 1.11, "Ta1–N5": 2.0, "C2–N5": 1.47, "N5–C6": 1.45, "C6–H7": 1.1, "C6–H8": 1.1, "C6–H9": 1.1}, "bader_charge_e": 0.08, "bader_charges_e": {"Ta1": 1.1, "C2": -0.3, "H3": 0.02, "H4": 0.02, "N5": -1.13, "C6": 0.34, "H7": 0.01, "H8": 0.01, "H9": 0.01}, "work_function_eV": {"clean": 4.94, "with_it": 4.38}, "d_band_centre_of_the_bonded_atoms_when_clean_eV": 0.62, "largest_move_of_a_slab_atom_Å": 0.47, "poses_and_their_eV_above_it_on_the_structures_mesh": [["Ta to 5 Si and 2 Ta; C to 1 Si", 0.0], ["Ta to 5 Si and 2 Ta; C to 1 Si", 0.04], ["Ta to 4 Si and 2 Ta; C to 1 Si", 0.27], ["Ta to 3 Si and 3 Ta; C to 1 Ta", 0.28], ["Ta to 5 Si and 3 Ta; C to 1 Ta", 0.31]], "structure_Å": "Ta1 0.00 0.00 0.86; C2 2.59 0.45 2.05; H3 2.87 1.36 2.62; H4 3.35 -0.34 2.23; N5 1.25 -0.01 2.42; C6 1.10 -0.43 3.80; H7 1.31 0.41 4.49; H8 1.80 -1.25 4.03; H9 0.08 -0.78 3.99; Si(s) -0.34 -0.02 -1.67; Ta(s) 0.47 2.44 -0.77; Ta(s) -2.74 -0.98 -0.74; Si(s) 1.54 -1.43 -0.70; Si(s) 2.47 0.93 0.16; Si(s) -0.82 -2.56 0.01; Si(s) -1.98 1.41 0.09"}, "run_times": ["a search for a fragment's poses with the learned potential PET-MAD (96 atoms): 523 s on 16 vCPUs (AMD EPYC).", "relaxations with a learned potential, and not DFT (96 atoms): 33 s on one shared H100.", "rev-vdW-DF2 relaxation of a slab, 6 runs (87 to 96 atoms): 36 to 1,842 s each on 16 vCPUs (AMD EPYC, Intel Xeon).", "rev-vdW-DF2 single point on a slab, with a search for lower electronic states, 3 runs (87 to 96 atoms): 24 to 328 s each on 16 vCPUs (AMD EPYC).", "r²SCAN+rVV10 single point on a slab, with a search for lower electronic states, 2 runs (87 to 96 atoms): 135 to 196 s each on 16 vCPUs (AMD EPYC).", "optB88-vdW single point on a slab, with a search for lower electronic states, 2 runs (87 to 96 atoms): 43 to 72 s each on 16 vCPUs (AMD EPYC).", "RPBE single point on a slab, with a search for lower electronic states, 2 runs (87 to 96 atoms): 48 to 71 s each on 16 vCPUs (AMD EPYC).", "rev-vdW-DF2 force constants of an adsorbate by finite differences in the DFT code, 2 runs (96 atoms): 437 to 748 s each on 16 vCPUs (AMD EPYC)."]}